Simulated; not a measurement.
{"formula": "KAuC2", "space_group": "P4/mmm", "property": "effective masses", "method": {"name": "r²SCAN without spin–orbit coupling or phonons, as the bare bands' conductivity masses, averaged over each edge's carriers at 300 K", "program": "The DFT code and BoltzTraP2 26.3.1", "known_error": "In our tests against HSE06 with spin–orbit coupling, r²SCAN's mean masses were 8% off for the electrons of 12 semiconductors and 13% off for the holes of nine, which were mostly too light."}, "notes": ["A carrier's mass is the harmonic mean over directions.", "The distance to the next band is the least at one k-point, among the states within 0.1 eV of the edge.", "Spin–orbit coupling on its heavy atoms can change the masses markedly.", "Spin–orbit coupling splits a degenerate valence top, and can make the holes' density-of-states mass lighter.", "The remaining notes are on the crystal's structure and ground state.", "In an intermetallic compound, boride, carbide or silicide of a transition metal, the gap in r²SCAN can be too wide as well as too narrow.", "With spin–orbit coupling a gap in r²SCAN is usually too narrow, so it needn't be nearer the real one than the gap without."], "values": {"electron_mass_mₑ": 0.42, "electron_masses_by_direction_mₑ": {"in the ab plane": 0.7, "along c": 0.24}, "electron_density_of_states_mass_mₑ": 1.0, "effective_density_of_conduction_states_at_300_K_per_cm3": 2.7e+19, "conduction_bottom_at": "R", "distance_to_the_next_conduction_band_eV": 1.72, "hole_mass_mₑ": 0.81, "hole_masses_by_direction_mₑ": {"in the ab plane": 3.9, "along c": 0.31}, "hole_density_of_states_mass_mₑ": 2.5, "effective_density_of_valence_states_at_300_K_per_cm3": 9.8e+19, "valence_top_at": "Z", "distance_to_the_next_valence_band_eV": 0.0}, "structure": {"cell": {"a": 4.251, "c": 5.193}, "sites": [["K", "1a", 0, 0, 0], ["Au", "1d", 0.5, 0.5, 0.5], ["C", "2h", 0.5, 0.5, 0.1193]], "relaxed_in": "r²SCAN", "starting_structure": "a calculated one from the Materials Project"}, "ground_state": {"method": "r²SCAN", "program": "dft", "energy_above_hull_meV_per_atom": 310, "magnetic_order": "none"}, "notes_on_the_results": {"notes": ["Two bands meet at the valence top, to within 5 meV."]}, "run_times": {"this_property": ["r²SCAN single point with band energies, 6 runs (4 atoms, 96 k-points): from 7 s (bands at 70 k-points) to 9 s (bands at 320 k-points) on 4 vCPUs (AMD EPYC), summing to 47 s.", "BoltzTraP2, band interpolation and Boltzmann transport (4 atoms, 4 bands, 707 irreducible k-points): 41 s on 4 vCPUs (AMD EPYC).", "Together these used 5.9 vCPU-minutes."]}}